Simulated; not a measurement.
{"film": "hydrogenated amorphous silicon carbide (SiC:H) with 42% H", "gas": "CH₄", "method": "Plane-wave PAW DFT in VASP 6.6.1, at Γ, in fixed periodic cells with one neutral molecule or atom of the gas. The learned potential PET-MAD-S 1.6, with D3, proposed the sites and paths, and chose the optimiser's steps. Any structure here was then relaxed on r²SCAN+rVV10's own forces, with a cutoff of 400 eV and VASP's standard PAW datasets for most non-metals. Those settings also gave the vibrations, and leave multiple bonds such as N₂'s about 1% too long. Energies are single points at those structures, with more accurate datasets and a cutoff of 600 eV, in r²SCAN+rVV10, rev-vdW-DF2, PBE0-D3(BJ) and r²SCAN. The last lacks long-range dispersion, and any of them may prefer another site or path than the first's. Spin is assumed to be absent. Energies have no zero-point or thermal term, unless they say so.", "cells": "The film is modelled by 5 periodic cells, with no surface, which were chosen from 12 for a low energy and a wide gap. Each was built from chosen groups, with no dangling bond, by Wooten, Winer and Weaire's bond switching on our own rough springs, at a chosen 1.95 g/cm³, so its chemistry is assumed, and a deposited film has more defects. The learned potential PET-MAD-S 1.6 then relaxed each, with or without a brief anneal, and kept whichever of 70 or more local disturbances lowered it, and r²SCAN+rVV10 relaxed it to zero stress. This case tried 5 of them, with their atoms relaxed again in VASP.", "check_against_measurements": "This case has no verdict of its own. r²SCAN+rVV10's medians, with zero-point energy, were compared with measurements by marks that were set beforehand. For He, Ne, H₂, O₂, Ar and N₂ in plain, melt-quenched amorphous SiO₂ they're 0.07 eV from silica glass's heats of solution on average, and five bind too strongly. That passes the mark of 0.1 eV, but is 64% of their mean size, so it shows little more than that they're small. SiO₂ of ordinary density that was built by bond switching does the same.", "known_errors": "These are in r²SCAN+rVV10, with percentages of the values' mean size. A case's cells scatter by 0.12 eV (33%) on average, as a standard deviation, so a median of five is itself rough. In cells of 22 films, nearly all of light elements, eight k-points, relaxing at the final settings, or single points in a second code (our DFT code) each moved the value by at most 0.006 eV (under 2%) on average, as did eight copies of the cell with one molecule, in the learned potential. A harder search from another seed found a site more than 0.05 eV lower in 1 of 30 cells, by 0.38 eV (57% of that one).", "film_alone": {"atoms_in_a_cell": {"Si": 40, "C": 44, "H": 60}, "density_g_per_cm3": 1.96, "median_gap_at_Γ_eV": {"r²SCAN+rVV10": 3.07, "rev-vdW-DF2": 2.79, "PBE0-D3(BJ)": 4.47, "r²SCAN": 3.1}}, "definitions": "A cell's energy of solution is that of moving one molecule or atom from the vacuum to the lowest site found in that cell, and is negative where it binds. The gas has to stay whole, with no new covalent bond, though it may bind to a metal's ion, and H₂O, NH₃, HF and H₂ to any cation. The potential relaxed it from dozens of starts in each cell, and r²SCAN+rVV10 from the lowest few of those. A real film also has rare sites that cells so small lack, which could hold the first of a gas more tightly. The gas's vibrations are harmonic, with the film held. One whose force constant is negative or under 0.05 eV/Å² is listed as soft, and is raised to that wherever it's used. The film's strain energy is that of its atoms as they stand, with the gas taken away, minus the relaxed film's. Two of the film's atoms count as bonded up to 0.33 Å beyond their covalent radii's sum, but not a metal to a metal, Si or Ge, nor two cations that only share an edge. A bond is listed as broken or made only if their distance also changes by more than 0.5 Å.", "cells_with_a_value": 5, "free_gas_in_r²SCAN+rVV10": {"bonds_Å": [1.09, 1.09, 1.09, 1.09], "wavenumbers_per_cm": [1320, 1320, 1320, 1560, 1560, 3020, 3140, 3140, 3150]}, "median_energy_of_solution_eV": {"r²SCAN+rVV10": 0.09, "rev-vdW-DF2": 0.15, "PBE0-D3(BJ)": 0.01, "r²SCAN": 0.38}, "methods_with_dispersion_agree": {"on_the_sign": true, "spread_eV": 0.14, "as_a_percent_of_r²SCAN+rVV10's": 156}, "r²SCAN+rVV10's_median_with_the_gas's_zero-point_energy_eV": 0.18, "by_cell": {"cell 1": {"energy_above_the_free_gas_eV": {"r²SCAN+rVV10": 0.12, "rev-vdW-DF2": 0.19, "PBE0-D3(BJ)": 0.03, "r²SCAN": 0.45}, "r²SCAN+rVV10": {"zero-point_energy_above_the_free_gas's_eV": 0.1, "gas's_wavenumbers_per_cm": [160, 190, 220, 260, 280, 410, 1300, 1310, 1330, 1530, 1540, 3040, 3150, 3180, 3200], "gas's_bonds_Å": [1.084, 1.085, 1.09, 1.091], "nearest_contacts_Å": "H···H 2.03, H···H 2.10, H···H 2.12, H···H 2.16, H···H 2.18, H···H 2.19", "gas's_Bader_charge": -0.02, "from_its_centre_to_the_untouched_film's_nearest_atom_Å": 2.24, "film's_largest_move_Å": "H 0.20", "film's_strain_energy_eV": 0.07, "film's_bonds_changed": "none", "gas's_atoms_from_its_centre_Å": "C 0.00 0.00 0.00; H -1.04 0.16 -0.29; H 0.04 -0.26 1.05; H 0.58 0.90 -0.17; H 0.43 -0.80 -0.60", "film's_atoms_within_4_Å_of_that_centre": "H -0.03 1.10 -2.17; H -0.24 -2.26 0.97; H 1.56 1.53 1.67; H 2.19 -0.09 -1.68; H 2.38 -1.34 0.71; H -0.22 2.84 0.14; H -0.78 -1.93 -1.99; H -0.26 1.83 2.22; H 2.76 1.22 -0.61; H 0.68 -1.05 -2.89; H -2.30 1.21 -1.85; C -1.20 -2.66 1.31; H -1.77 2.66 -0.61; H 1.51 -2.95 -0.09; C -0.82 3.21 -0.71; Si -1.69 -1.34 2.62; C 2.99 0.65 -1.52; C -2.91 -0.17 1.85; Si 0.02 2.55 -2.35; Si 1.73 -0.55 2.96; C 2.24 1.16 2.44; C 2.56 -1.67 1.74; C -0.11 -0.71 3.44; C -1.04 -2.99 -1.86; Si -2.09 -3.09 -0.34; C -1.00 2.01 3.00; Si -2.69 1.60 2.32; H 3.23 1.11 1.97; C -3.42 -1.76 -0.91; C -2.66 0.85 -2.82"}}, "cell 2": {"energy_above_the_free_gas_eV": {"r²SCAN+rVV10": 0.39, "rev-vdW-DF2": 0.52, "PBE0-D3(BJ)": 0.28, "r²SCAN": 0.7}, "r²SCAN+rVV10": {"zero-point_energy_above_the_free_gas's_eV": 0.12, "gas's_wavenumbers_per_cm": [200, 210, 250, 310, 340, 510, 1320, 1330, 1330, 1540, 1550, 3010, 3130, 3160, 3190], "gas's_bonds_Å": [1.084, 1.088, 1.09, 1.091], "nearest_contacts_Å": "H···H 1.92, H···H 2.06, H···H 2.07, H···H 2.17, H···H 2.19, H···H 2.19", "gas's_Bader_charge": -0.02, "from_its_centre_to_the_untouched_film's_nearest_atom_Å": 1.65, "film's_largest_move_Å": "H 0.91", "film's_strain_energy_eV": 0.25, "film's_bonds_changed": "none", "gas's_atoms_from_its_centre_Å": "C 0.00 0.00 0.00; H -0.19 0.76 -0.76; H -0.16 -0.98 -0.43; H -0.69 0.12 0.83; H 1.03 0.11 0.35", "film's_atoms_within_4_Å_of_that_centre": "H -0.17 1.91 1.34; H -0.31 -1.72 1.67; H 0.79 -0.54 -2.38; H 1.65 -1.56 -1.24; H -2.31 -1.17 -0.16; H 1.78 2.20 -0.21; H 1.80 -0.51 2.30; C 1.69 -1.15 -2.26; C 0.40 -2.55 1.70; H -1.75 1.05 -2.37; H -1.20 2.60 -1.37; C -0.86 2.76 1.34; H -1.59 -0.65 -2.80; H -0.54 -3.15 -0.80; Si -3.18 -0.26 -0.94; Si -1.98 2.72 -0.11; H -0.89 0.48 3.26; H 1.05 1.34 -3.01; C -2.33 0.14 -2.58; H 3.28 -1.17 -0.07; Si 2.15 -1.90 1.97; C -3.29 1.38 -0.03; H -3.15 -0.24 2.08; Si 0.06 -3.80 0.40; Si 2.65 2.41 -1.39; H 3.26 1.72 1.28"}}, "cell 3": {"energy_above_the_free_gas_eV": {"r²SCAN+rVV10": -0.13, "rev-vdW-DF2": -0.1, "PBE0-D3(BJ)": -0.16, "r²SCAN": 0.15}, "r²SCAN+rVV10": {"zero-point_energy_above_the_free_gas's_eV": 0.06, "gas's_wavenumbers_per_cm": ["soft", 130, 170, 180, 210, 310, 1300, 1310, 1310, 1530, 1540, 3000, 3120, 3140, 3160], "gas's_bonds_Å": [1.088, 1.09, 1.092, 1.093], "nearest_contacts_Å": "H···H 1.90, H···H 2.24, H···H 2.24, H···H 2.37, H···H 2.38, H···H 2.40", "gas's_Bader_charge": -0.02, "from_its_centre_to_the_untouched_film's_nearest_atom_Å": 2.35, "film's_largest_move_Å": "H 0.35", "film's_strain_energy_eV": 0.04, "film's_bonds_changed": "none", "gas's_atoms_from_its_centre_Å": "C 0.00 0.00 0.00; H -0.52 -0.87 0.40; H 0.87 0.21 0.63; H -0.68 0.85 -0.01; H 0.33 -0.21 -1.02", "film's_atoms_within_4_Å_of_that_centre": "H -0.71 0.48 2.39; H 1.38 1.93 -1.24; H -0.55 -2.60 -0.39; H 0.88 2.68 0.22; H 1.32 -1.85 1.83; H -0.97 1.96 -1.94; H -2.87 0.20 -0.97; H -1.27 -2.00 -1.97; C 1.19 2.92 -0.81; H -1.27 -2.47 1.77; H -1.33 -0.61 -3.05; H 3.06 -0.07 1.48; H 1.57 -2.65 -1.45; C -1.53 0.32 3.09; H -1.64 2.99 0.68; H 2.34 2.35 1.57; Si -0.56 3.33 -1.50; C -1.75 -1.61 -2.87; H 3.45 0.83 -1.39; Si -2.90 -0.79 2.43; H 1.15 2.11 -3.16"}}, "cell 4": {"energy_above_the_free_gas_eV": {"r²SCAN+rVV10": -0.37, "rev-vdW-DF2": -0.39, "PBE0-D3(BJ)": -0.4, "r²SCAN": -0.09}, "r²SCAN+rVV10": {"zero-point_energy_above_the_free_gas's_eV": 0.04, "gas's_wavenumbers_per_cm": ["soft", 70, 100, 130, 150, 220, 1300, 1310, 1310, 1530, 1540, 2990, 3110, 3120, 3120], "gas's_bonds_Å": [1.092, 1.093, 1.093, 1.094], "nearest_contacts_Å": "H···H 2.19, H···H 2.32, H···H 2.40, H···H 2.43, H···H 2.44, H···H 2.46", "gas's_Bader_charge": -0.01, "from_its_centre_to_the_untouched_film's_nearest_atom_Å": 2.69, "film's_largest_move_Å": "H 0.04", "film's_strain_energy_eV": 0.0, "film's_bonds_changed": "none", "gas's_atoms_from_its_centre_Å": "C 0.00 0.00 0.00; H -0.99 0.05 -0.46; H -0.09 0.03 1.09; H 0.59 0.85 -0.33; H 0.50 -0.93 -0.29", "film's_atoms_within_4_Å_of_that_centre": "H -1.45 2.25 0.39; H -1.49 -2.33 -0.34; H -0.86 -1.37 -2.44; H -0.27 -2.41 1.74; H 1.85 2.55 -0.90; H 0.84 0.47 3.16; H 2.51 -1.94 0.96; H 0.77 2.18 -2.39; H -2.69 0.74 1.97; H -1.80 1.02 -2.72; H 3.30 -0.82 -1.04; H 3.41 0.37 1.23; C -1.55 3.34 0.37; H 0.71 0.87 -3.54; H 0.45 -3.64 -0.62; H 1.65 2.95 1.76; C 0.38 -2.86 2.50; H -1.06 1.15 3.51; C -2.09 -3.20 -0.62; C -1.56 -1.94 -3.06; H 0.44 -2.13 3.32; C 0.54 1.94 -3.44"}}, "cell 5": {"energy_above_the_free_gas_eV": {"r²SCAN+rVV10": 0.09, "rev-vdW-DF2": 0.15, "PBE0-D3(BJ)": 0.01, "r²SCAN": 0.38}, "r²SCAN+rVV10": {"zero-point_energy_above_the_free_gas's_eV": 0.09, "gas's_wavenumbers_per_cm": [120, 150, 230, 310, 310, 330, 1310, 1320, 1330, 1540, 1540, 3020, 3130, 3150, 3170], "gas's_bonds_Å": [1.087, 1.089, 1.09, 1.092], "nearest_contacts_Å": "H···H 1.89, H···H 1.94, H···H 1.97, H···H 2.07, H···H 2.11, H···H 2.14", "gas's_Bader_charge": 0.0, "from_its_centre_to_the_untouched_film's_nearest_atom_Å": 2.2, "film's_largest_move_Å": "H 0.27", "film's_strain_energy_eV": 0.07, "film's_bonds_changed": "none", "gas's_atoms_from_its_centre_Å": "C 0.00 0.00 0.00; H -0.25 -0.56 -0.90; H 0.58 -0.63 0.68; H -0.90 0.34 0.51; H 0.57 0.87 -0.30", "film's_atoms_within_4_Å_of_that_centre": "H 2.31 -0.04 -0.15; H -0.85 -2.30 -0.28; H 1.17 1.43 1.74; H -2.39 0.09 -0.97; H -2.42 -0.72 0.88; H -1.63 1.55 -1.66; H 0.57 2.85 0.94; H -0.59 0.53 3.00; C -2.44 0.82 -1.77; H 1.54 2.60 -0.89; H -2.24 1.33 1.86; H 2.21 -0.62 2.23; H 2.60 -0.26 -1.86; C 3.10 -0.24 -0.89; H -0.27 -1.43 2.90; C 1.12 2.52 1.82; C -1.47 -3.17 -0.55; C -3.26 -1.40 1.07; H 2.74 -2.56 0.48"}}}, "run_times": ["r²SCAN+rVV10 relaxation and vibrations of the free gas, in VASP (5 atoms): 632 s on 16 vCPUs (Intel Xeon).", "single points in r²SCAN+rVV10, then rev-vdW-DF2, then r²SCAN, then PBE0-D3(BJ), in VASP, 16 runs (5 to 149 atoms): 166 to 1,477 s each on 16 vCPUs (AMD EPYC, Intel Xeon).", "r²SCAN+rVV10 relaxation of the film alone, in VASP, 11 runs (144 atoms): 176 to 448 s each on 16 vCPUs (AMD EPYC, Intel Xeon).", "the search for sites and paths with the learned potential PET-MAD-S 1.6, 5 runs (149 atoms): 5,418 to 10,348 s each on 16 vCPUs (AMD EPYC, Intel Xeon).", "r²SCAN+rVV10 relaxation of the gas at a site, in VASP, 15 runs (149 atoms): 121 to 357 s each on 16 vCPUs (AMD EPYC, Intel Xeon).", "r²SCAN+rVV10 search for the saddle at a top, in VASP, 17 runs (149 atoms): 259 to 483 s each on 16 vCPUs (AMD EPYC, Intel Xeon).", "r²SCAN+rVV10 relaxations from both sides of the highest top, in VASP, 5 runs (149 atoms): 960 to 3,038 s each on 16 vCPUs (AMD EPYC, Intel Xeon).", "single points in r²SCAN+rVV10, in VASP, 10 runs (144 atoms): 200 to 360 s each on 16 vCPUs (AMD EPYC, Intel Xeon).", "r²SCAN+rVV10 vibrations of the gas in the held film, in VASP, 10 runs (149 atoms): 953 to 1,792 s each on 16 vCPUs (AMD EPYC, Intel Xeon)."]}